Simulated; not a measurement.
{"subject": "A step of wet etching: the Si–Si bond of SiH₃–SiH₃, attacked in water by H₂O₂, as an oxidant, with 1 further water molecule", "context": "The cluster is a free molecule that stands for one site of silicon, with no lattice to hold it. The etchant is met in peroxide baths. Clusters and etchants are crossed systematically, so this needn't be a workable etch, and one step's rate isn't a film's etch rate.", "cluster_smiles": "[SiH3:1][SiH3:2]", "etchant_smiles": "[OH:3][OH:4]", "numbered_atoms": "1 is the centre, 2 leaves it, and 3 or an atom like it attacks, and parts from 4. Protons on N, O, S and halogens are free to move, so the names are of the starting forms.", "total_charge": 0, "method": {"search": "A learned potential (OrbMol-v2), with a correction for the solvent that we fitted to DFT, searched at random for the complexes, intermediates and saddles, with protons passing directly or by way of the other molecules. It kept only paths on which the named etchant breaks the named bond, though a water may bind the centre too, and which leave the cluster's other bonds whole. So an attack by another of the molecules, on another bond or on a capping group may be faster. Most of that search ran on a quicker network that we taught to copy the potential, which then refined the lowest. A further search sought only a 1,2-shift, in which the oxidant's O binds one end of the bond, and the other end moves on to it as the oxidant splits. All structures are closed shells, so no path by way of radicals, or of the solid's own electrons and holes, was searched.", "structures_and_vibrations": "B3LYP-D4 in PySCF, in a C-PCM continuum of water with SMD's radii (but at least 2 Å for metals), then converged the lowest candidates, followed each saddle downhill to both its ends by relaxations in short steps, and gave the vibrations, by differences of its forces. Its basis is def2-SVP on H to F, and def2-TZVP on heavier atoms without the main groups' f functions, with diffuse functions on N, chalcogens and halogens. Every structure, vibration and energy here is from DFT or beyond. ", "energies": "Final energies are single points by PySCF, in the def2-TZVPD basis with density fitting, in SMD's continuum of water at 25 °C, with SMD18's radii for Br and I and at least 2 Å for each metal. Elements past Kr have def2's scalar-relativistic core potentials, and there is no other relativity, no spin–orbit coupling and no counterpoise correction. The second continuum is C-PCM, with 1.2 times the van der Waals radii (1.32 Å for H, and at least 2.4 Å for metals) and no surface tensions. The values in a vacuum are on the same structures. There most ions with two or more negative charges don't bind their last electrons, which only the basis holds in. CCSD(T) is a composite estimate of its basis limit in a vacuum, with ωB97M-V's solvation energy added: Hartree–Fock in quadruple zeta, MP2's correlation extrapolated from triple and quadruple zeta (both by PySCF), and Psi4's DLPNO-CCSD(T) less its local MP2 in triple zeta, with its normal cut-offs, but for a tight one on pairs and looser ones on triples. The bases are jun-cc-pV(n+d)Z for H, B to F and Al to Cl, cc-pwCVnZ for the d block, and aug-cc-pwCVnZ less its highest diffuse shell for the heavier p block, with core potentials from Cu on. The d block's outer cores and the heavier p block's d shells are correlated, and other cores are frozen. On 14 small reactions of ours, the local approximation was 0.014 eV (0.6% of their mean size) from canonical CCSD(T) on average, and at most 0.04 eV (3%), and bound every complex a little too weakly.", "charges_and_bond_orders": "Charges, Wiberg's bond orders (both in intrinsic atomic orbitals) and frontier levels are ωB97M-V's in SMD. Atoms are numbered by their lines in that point's own structure, and angles are in degrees.", "free_energies": "A free energy adds to each method's energy the zero-point and thermal terms of a rigid rotor and harmonic oscillator, with Grimme's free-rotor entropy for soft modes, at 1 mol/L. Each state is the lowest arrangement that was found for it, with no symmetry number or entropy of conformers, so values are for one bond. Changes of conformer and of hydrogen bonds, the moves of protons away from an intermediate's centre or within the reactants' and products' complexes, and a metal's uptake of water are all taken to be fast.", "barriers_and_rates": "The barrier is the largest rise in free energy along the path, from the separate reactants, their complex, or any intermediate that is reached before that rise's top. B3LYP-D4, with estimated thermal terms, judges which minima off the path are so reached. But where such a minimum seemed deep enough to raise the barrier, and its way in lay within about 30 kJ/mol of that top, ωB97M-V at 25 °C settles it for all methods. Every method's barrier is along the path that is lowest by ωB97M-V, which needn't be its own lowest. Rates are Eyring's, with no tunnelling or recrossing. The continuum is that of pure water at 25 °C at every temperature, which is a rough stand-in for a hot or concentrated bath, and its own entropy is counted in the energy. Bringing molecules together costs a gas's entropy here, so a barrier from the separate reactants probably grows too fast with temperature, by roughly 15 kJ/mol in 100 K, and these rates give no reliable activation energy."}, "known_errors": "These calculations missed their check against measurements, in every method. On 31 measured rates of molecules in water, ωB97M-V's barriers are 13 kJ/mol (17%) off on average, which is over a hundredfold in rate. It orders 49 of 53 clearly different pairs of molecules' rates rightly, but its differences are about as far off as the measured ones are large. Against 19 etch rates of Si, Ge and their compounds, each taken as one site's barrier, it's 27 kJ/mol (30%) off, and orders only 16 of 21 clear pairs rightly, so it doesn't predict selectivities. Its 22 activation energies are 30 kJ/mol (51%) too low on average. No molecule tested an oxidation, fluoride's attack on Si, or any bond of Si or Ge but Si–O, and nothing tested HfO₂, ZrO₂, a low-k film or any III–V compound but AlN. For Si–Si and Si–H bonds, ωB97M-V's barriers are 4 kJ/mol (5%) off on average against five etch rates of silicon, in baths with no oxidant. In our oxidations by peroxides, ωB97M-V is on average 14 kJ/mol (about 12% of the barrier) above CCSD(T) at 100 highest saddles whose O–O is over 1.7 Å, by up to 49, but on average level with it at 292 shorter ones. So a barrier with a long O–O is probably too high, and its choice between two mechanisms with unlike O–O lengths is unreliable. The products' complex is the lowest oxidised form that was found, which may lie further steps beyond the last saddle. In our own tests, three new searches in place of the one, with an earlier and less thorough way of following them up, moved 102 barriers by 4 kJ/mol (6%) on average, 13 of them by over 10, and by at most 26. Converging and vibrating the structures again in a triple-zeta basis on every atom moved 21 smaller cases' barriers by 1.2 kJ/mol (1.4%) on average, and by at most 4. The forces leave out the grid's response. Adding it, on a finer grid, moved 34 structures' free energies by 0.3 kJ/mol on average (0.4% of a typical barrier), and by at most 3.", "separate_reactants": {"about": "The zero of every level is the cluster alone at 1 mol/L, and the etchant together with its waters at 1 mol/L, each in the continuum.", "cluster": {"centre": "Si1", "centre's_charge": 0.39, "centre's_neighbours": [{"atoms": "Si1–Si2", "group": "SiH₃, which leaves", "length_ang": 2.348, "bond_order": 1.01, "charge": 0.39}, {"atoms": "Si1–H3", "group": "H", "length_ang": 1.487, "bond_order": 0.96, "charge": -0.13, "angle_from_the_leaving_atom": 110}, {"atoms": "Si1–H4", "group": "H", "length_ang": 1.487, "bond_order": 0.96, "charge": -0.13, "angle_from_the_leaving_atom": 110}, {"atoms": "Si1–H5", "group": "H", "length_ang": 1.487, "bond_order": 0.96, "charge": -0.13, "angle_from_the_leaving_atom": 110}], "highest_filled_eV": -10.248, "lowest_empty_eV": 1.155}, "etchant_with_its_waters": {"molecules": "H₂O₂ + H₂O", "highest_filled_eV": -10.835}}, "mechanism": "oxidation in one step", "lowest_path_found": [{"point": "the reactants' complex", "molecules": "Si₂H₆ + H₂O₂ + H₂O", "free_energy_at_25_C_kJ_per_mol": {"ωB97M-V": 27.5, "PBE0-D3(BJ)": 27.4, "r²SCAN-D4": 27.4, "LC-ωPBE-D3(BJ)": 28.0, "CCSD(T)": 28.5, "ωB97M-V in C-PCM": 31.5}, "energy_without_thermal_terms_by_ωB97M-V_kJ_per_mol": -13.0, "centre": "Si1", "centre's_charge": 0.39, "centre's_neighbours": [{"atoms": "Si1–Si2", "group": "SiH₃, which leaves", "length_ang": 2.348, "bond_order": 1.01, "charge": 0.39}, {"atoms": "Si1–H6", "group": "H", "length_ang": 1.486, "bond_order": 0.96, "charge": -0.14, "angle_from_the_leaving_atom": 111}, {"atoms": "Si1–H7", "group": "H", "length_ang": 1.487, "bond_order": 0.96, "charge": -0.13, "angle_from_the_leaving_atom": 110}, {"atoms": "Si1–H8", "group": "H", "length_ang": 1.486, "bond_order": 0.96, "charge": -0.13, "angle_from_the_leaving_atom": 111}]}, {"point": "saddle 1", "what": "Between the two ends of its descents, Si1–O3 forms, Si2–O3 forms, Si1–Si2 breaks and O3–O4 breaks.", "unstable_mode_per_cm": "256i", "that_mode_mostly_changes": ["Si2–O3", "O3–O4", "Si1–O3"], "free_energy_at_25_C_kJ_per_mol": {"ωB97M-V": 135.2, "PBE0-D3(BJ)": 130.7, "r²SCAN-D4": 113.5, "LC-ωPBE-D3(BJ)": 150.0, "CCSD(T)": 145.1, "ωB97M-V in C-PCM": 143.9}, "energy_without_thermal_terms_by_ωB97M-V_kJ_per_mol": 90.7, "centre": "Si1", "centre's_charge": 0.55, "centre's_neighbours": [{"atoms": "Si1–Si2", "group": "SiH₃, which leaves", "length_ang": 2.389, "bond_order": 0.88, "charge": 0.34}, {"atoms": "Si1–O3", "group": "O(O)", "length_ang": 1.933, "bond_order": 0.35, "charge": -0.55, "hydrogen_bonds_accepted": 0, "angle_from_the_leaving_atom": 78}, {"atoms": "Si1–H6", "group": "H", "length_ang": 1.545, "bond_order": 0.8, "charge": -0.26, "angle_from_the_leaving_atom": 89}, {"atoms": "Si1–H7", "group": "H", "length_ang": 1.494, "bond_order": 0.92, "charge": -0.18, "angle_from_the_leaving_atom": 121}, {"atoms": "Si1–H8", "group": "H", "length_ang": 1.499, "bond_order": 0.91, "charge": -0.18, "angle_from_the_leaving_atom": 125}], "other_changing_bonds": [{"atoms": "Si2–O3", "length_ang": 2.733, "bond_order": 0.1}, {"atoms": "O3–O4", "length_ang": 1.538, "bond_order": 0.86}]}, {"point": "the products' complex", "molecules": "Si₂H₆O + 2 H₂O", "free_energy_at_25_C_kJ_per_mol": {"ωB97M-V": -479.7, "PBE0-D3(BJ)": -454.5, "r²SCAN-D4": -467.0, "LC-ωPBE-D3(BJ)": -467.7, "CCSD(T)": -488.6, "ωB97M-V in C-PCM": -480.1}, "energy_without_thermal_terms_by_ωB97M-V_kJ_per_mol": -524.0, "centre": "Si1", "centre's_charge": 1.03, "centre's_neighbours": [{"atoms": "Si1–Si2", "group": "SiH₃(O), which leaves", "length_ang": 3.118, "bond_order": 0, "charge": 1.02}, {"atoms": "Si1–O3", "group": "O(Si)", "length_ang": 1.661, "bond_order": 0.71, "charge": -1.01, "hydrogen_bonds_accepted": 1}, {"atoms": "Si1–H6", "group": "H", "length_ang": 1.479, "bond_order": 0.93, "charge": -0.16}, {"atoms": "Si1–H7", "group": "H", "length_ang": 1.482, "bond_order": 0.91, "charge": -0.17}, {"atoms": "Si1–H8", "group": "H", "length_ang": 1.482, "bond_order": 0.92, "charge": -0.17}], "imaginary_modes_counted_as_real_per_cm": ["31i"]}], "barrier": {"at_25_C_kJ_per_mol": {"ωB97M-V": 135.2, "PBE0-D3(BJ)": 130.7, "r²SCAN-D4": 113.5, "LC-ωPBE-D3(BJ)": 150.0, "CCSD(T)": 145.1, "ωB97M-V in C-PCM": 143.9}, "range_over_the_methods_kJ_per_mol": 36.5, "that_range_as_percent_of_ωB97M-V's_barrier": 27, "by_ωB97M-V_it_runs": "from the separate reactants to saddle 1", "its_parts_by_ωB97M-V_kJ_per_mol": {"energy_in_a_vacuum": 131.2, "the_continuum": -40.5, "zero_point_energy": 0.1, "thermal_enthalpy": -1.5, "minus_T_times_entropy": 46.0}, "the_same_rise_by_the_structures'_B3LYP-D4_kJ_per_mol": 142.5}, "rates": [{"celsius": 25, "barrier_by_ωB97M-V_kJ_per_mol": 135.2, "log10_of_the_rate_per_second_with_1_mol_per_L_of_etchant": {"ωB97M-V": -10.9, "PBE0-D3(BJ)": -10.1, "r²SCAN-D4": -7.1, "LC-ωPBE-D3(BJ)": -13.5, "CCSD(T)": -12.6, "ωB97M-V in C-PCM": -12.4}, "log10_of_the_dilute_rate_constant_from_the_separate_reactants_by_ωB97M-V_L_per_mol_s": -10.9}, {"celsius": 80, "barrier_by_ωB97M-V_kJ_per_mol": 144.1, "log10_of_the_rate_per_second_with_1_mol_per_L_of_etchant": {"ωB97M-V": -8.4, "PBE0-D3(BJ)": -7.8, "r²SCAN-D4": -5.2, "LC-ωPBE-D3(BJ)": -10.6, "CCSD(T)": -9.9, "ωB97M-V in C-PCM": -9.7}}], "net_reaction": {"about": "That bond's reaction with the neutral reagent, between separate molecules in the continuum with no explicit water, each at 1 mol/L but for water, which is pure. The path's own products may differ from these, as by taking up water. Against eight measured equilibria, ωB97M-V's net reactions are 28 kJ/mol (109%) too favourable for the four in which HF replaces a borate's OH, and 6 (47%) off on average for the rest.", "smiles": "OO + [SiH3][SiH3] >> O + [SiH3]O[SiH3]", "free_energy_at_25_C_kJ_per_mol": {"ωB97M-V": -502.7, "PBE0-D3(BJ)": -475.6, "r²SCAN-D4": -489.2, "LC-ωPBE-D3(BJ)": -490.9, "CCSD(T)": -512.1, "ωB97M-V in C-PCM": -504.9}, "energy_without_thermal_terms_by_ωB97M-V_kJ_per_mol": -517.6}, "other_saddles_or_held_points": {"about": "These are the structures' own B3LYP-D4 energies, with no thermal terms, above the reactants' complex. None is on the paths above.", "list": [{"between": ["the reactants' complex", "the products' complex"], "is_a_saddle": true, "energy_kJ_per_mol": 100.8, "changing_bonds_ang": ["Si–Si 2.50", "Si–O 2.56", "Si–O 1.90", "O–O 1.75", "O–H 1.03", "O–H 1.56"]}, {"between": ["the products' complex", "an intermediate with the bond whole"], "is_a_saddle": true, "energy_kJ_per_mol": 107.6, "changing_bonds_ang": ["Si–Si 2.39", "Si–O 2.73", "Si–O 1.94", "O–O 1.54"]}, {"between": ["the products' complex", "an adduct"], "is_a_saddle": true, "energy_kJ_per_mol": 107.7, "changing_bonds_ang": ["Si–Si 2.39", "Si–O 1.94", "Si–O 2.73", "O–O 1.54"]}, {"between": ["the products' complex", "a side reaction's product"], "is_a_saddle": true, "energy_kJ_per_mol": 128.3, "changing_bonds_ang": ["Si–Si 2.42", "Si–O 2.77", "Si–H 1.68", "O–O 1.50", "O–H 1.13", "H–H 1.11"]}]}, "starts_in_the_search": 20487, "series": ["Si–SiH₃, with H or SiH₃ on the centre, in which what changes is the number of SiH₃ groups on the centre", "Si–SiH₃, with H or OH on the centre, in which what changes is the number of OH groups on the centre", "Si–SiH₃, with H or F on the centre, in which what changes is the number of F groups on the centre", "MH₃–M′H₃, in which what changes is the elements M and M′", "Si–SiH₃, with H or NH₂ on the centre, in which what changes is the number of NH₂ groups on the centre", "SiH₃–SiH₃ with each etchant"], "structures_ang": {"the separate cluster": ["Si 0.959 0.636 -0.232", "Si -0.959 -0.636 0.233", "H 0.786 1.385 -1.506", "H 1.211 1.614 0.860", "H 2.148 -0.247 -0.360", "H -1.225 -1.594 -0.873", "H -0.777 -1.407 1.492", "H -2.143 0.249 0.387"], "the reactants' complex": ["Si -0.195 -1.870 -0.352", "Si -1.804 -0.260 -0.924", "O 0.112 1.490 1.590", "O 0.924 0.877 2.609", "O 1.777 1.326 -0.526", "H 0.455 -1.549 0.945", "H -0.838 -3.205 -0.229", "H 0.856 -1.953 -1.401", "H -2.592 -0.736 -2.093", "H -2.740 -0.029 0.207", "H -1.164 1.030 -1.290", "H 0.717 1.473 0.797", "H 0.689 -0.067 2.536", "H 2.498 1.975 -0.514", "H 1.305 1.496 -1.357"], "saddle 1": ["Si 0.499 0.875 0.611", "Si -1.661 1.550 1.377", "O -0.543 -0.737 0.382", "O 0.192 -2.005 -0.082", "O 0.664 -1.607 -2.478", "H 1.041 2.275 0.978", "H 0.844 0.927 -0.842", "H 1.488 0.092 1.419", "H -1.507 1.904 2.819", "H -2.865 0.683 1.270", "H -1.975 2.820 0.658", "H 1.020 -0.710 -2.595", "H 1.023 -2.020 0.439", "H 0.441 -1.842 -1.118", "H 1.341 -2.206 -2.838"], "the products' complex": ["Si 1.136 1.931 -0.795", "Si -1.507 0.744 0.358", "O 0.106 0.885 -0.017", "O -0.809 -3.146 -0.123", "O 1.356 -1.586 0.719", "H 2.513 1.545 -0.420", "H 0.951 1.814 -2.260", "H 0.846 3.318 -0.362", "H -1.610 -0.109 1.561", "H -2.225 0.119 -0.777", "H -2.063 2.092 0.625", "H 1.014 -0.686 0.547", "H -1.139 -2.689 -0.910", "H -0.041 -2.604 0.173", "H 1.474 -1.627 1.680"]}, "run_times": ["search by a learned potential (OrbMol-v2) plus a model of solvation, 2 runs (7 to 15 atoms): 68 to 1,021 s each on 16 vCPUs (AMD EPYC).", "convergence of saddles, with the descents to their ends, by B3LYP-D4 in C-PCM water, in PySCF, 12 runs (15 atoms): 226 to 1,514 s each on 4 vCPUs (AMD EPYC, Intel Xeon).", "relaxation of the lowest candidates by B3LYP-D4 in C-PCM water, in PySCF, 7 runs (3 to 15 atoms): 16 to 189 s each on 4 vCPUs (AMD EPYC, Intel Xeon).", "search by a learned potential (OrbMol-v2) plus a model of solvation, 2 runs (15 atoms): 233 to 287 s each on 32 vCPUs (AMD EPYC).", "vibrations by B3LYP-D4 in C-PCM water, in PySCF, 10 runs (3 to 15 atoms): 7 to 527 s each on 4 vCPUs (AMD EPYC, Intel Xeon).", "def2-TZVPD single points in PySCF, in four functionals in SMD water, and in ωB97M-V also in C-PCM and a vacuum, 15 runs (3 to 15 atoms): 18 to 244 s each on 4 vCPUs (AMD EPYC, Intel Xeon).", "search by a learned potential (OrbMol-v2) plus a model of solvation, 5 runs (3 to 9 atoms): 10 to 306 s each on 4 vCPUs (AMD EPYC, Intel Xeon)."]}